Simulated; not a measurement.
{"formula": "Y6RuBr10", "space_group": "P-1", "property": "altermagnetism and spin splitting", "method": {"name": "r²SCAN+rVV10", "program": "dft", "known_error": "Its classing of a given order agreed with a second analysis for all 137 antiferromagnets in our tests, so it is as sure as the calculated order and structure."}, "notes": ["The remaining notes are on the crystal's structure and ground state.", "r²SCAN+rVV10 can choose the wrong magnetic order, or give one to a crystal that really has none."], "caution": "The crystal's structure or ground state is in some doubt; see the notes after the results.", "structure": {"cell": {"a": 7.266, "b": 9.012, "c": 9.009, "alpha": 108.52, "beta": 97.18, "gamma": 106.27}, "sites": [["Y", "2i", 0.026, 0.6997, 0.9063], ["Y", "2i", 0.1221, 0.043, 0.7516], ["Y", "2i", 0.3772, 0.144, 0.1865], ["Ru", "1a", 0, 0, 0], ["Br", "2i", 0.0899, 0.3716, 0.8202], ["Br", "2i", 0.1977, 0.7297, 0.6376], ["Br", "2i", 0.2658, 0.0871, 0.4651], ["Br", "2i", 0.3671, 0.4677, 0.2792], ["Br", "2i", 0.4505, 0.8168, 0.0886]], "relaxed_in": "r²SCAN+rVV10", "starting_structure": "a calculated one from the Open Quantum Materials Database"}, "values": {"is_altermagnet": false, "largest_spin_moment_within_a_sphere_μB": 0.17}, "ground_state": {"method": "r²SCAN+rVV10", "program": "dft", "energy_above_hull_meV_per_atom": 4, "magnetic_order": "antiferromagnetic"}, "notes_on_the_results": {"notes": ["In the calculated order, spins are opposed in all of the Ru–Y2 pairs at 2.61 Å and in all of the Ru–Y1 pairs at 2.64 Å. An element's sites are numbered as they come in the structure. The real crystal's pattern can be another.", "It isn't an altermagnet, since a translation takes one spin's atoms to the other's, which makes the two spins' bands the same at every k-point. None of the orders that were searched is one.", "The remaining notes are on the crystal's structure and ground state.", "In r²SCAN+rVV10, a gap as narrow as this crystal's is often half the real one, or less."]}}